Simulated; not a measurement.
{"formula": "La6MnGe2S14", "space_group": "P3", "property": "lattice thermal conductivity", "of": {"temperature_K": 300}, "method": {"name": "the phonons' Boltzmann equation with three-phonon, four-phonon and isotope scattering but none by spins, and wave-like tunnelling between branches, on forces from r²SCAN", "program": "The DFT code, phono3py 4.13 and FourPhonon 1.3, with our own scripts for the force constants", "known_error": "In our test of r²SCAN near 300 K on 44 crystals that are bonded in three dimensions, it lay typically 13% above single crystals' measured values and 50% above polycrystals', and one in ten was off by a factor of 2. None of those was a metal or a magnet, or held hydrogen."}, "notes": ["The crystal is taken as perfectly ordered, and any mixing of its elements on one kind of site, as in a solid solution, would usually lower the conductivity, and greatly if their masses differ widely.", "The conductivity is a mean over directions, for the perfect lattice as it is at 0 K, whether or not that survives to this temperature.", "The force constants were fitted to the forces in 48 randomly displaced supercells, with Born charges found by perturbation theory with PBEsol+U, on the crystal as relaxed in that, with a U of 3.9 eV on Mn.", "The strongest bonds set the cubic forces' share, which says little of a loosely held atom.", "The carriers' medians are weighted by the heat that each mode carries, and that of the free path needn't be the product of the other two. These medians follow whichever modes still carry the heat, so more scattering can raise them.", "Branches are counted from the lowest at each wavevector.", "The phonons' mesh has 275 wavevectors, and a listed mode's share of the heat is that of all its equivalent wavevectors together. The modes nearest Γ also stand for the longer waves that the mesh misses, so their shares, and those of the lowest frequencies, depend on the mesh.", "Tunnelling between branches is in the conductivity, and is left out of the shares of the heat and of the medians.", "An element's sites are numbered in the order in which the structure lists them.", "The heat capacity and the diffusivity too are the vibrations' alone.", "Wavevectors q are in the reciprocal axes of the conventional cell.", "The remaining notes are on the crystal's structure and ground state.", "r²SCAN can choose the wrong magnetic order, or give one to a crystal that really has none."], "caution": "The crystal's structure or ground state is in some doubt; see the notes after the results.", "values": {"conductivity_W_per_m_K": 1.9, "conductivity_by_axis_W_per_m_K": {"a": 1.7, "b": 1.7, "c": 2.2}, "isotopically_pure_conductivity_W_per_m_K": 1.9, "conductivity_in_100_nm_grains_W_per_m_K": 1.2, "conductivity_by_axis_within_one_100_nm_grain_W_per_m_K": {"a": 1.1, "b": 1.1, "c": 1.5}, "frequency_below_which_heat_is_carried_in_100_nm_grains_cm-1": {"50%": 43, "90%": 81}, "percent_of_heat_by_the_lowest_three_branches_in_100_nm_grains": 80, "lattice_thermal_diffusivity_mm2_per_s": 1.2, "isochoric_heat_capacity_MJ_per_m3_K": 1.6, "heat_carriers": {"median_free_path_nm": 64, "median_speed_km_per_s": 2.5, "median_lifetime_ps": 15, "percent_of_heat_capacity_that_carries_half_the_heat": 0.34}, "frequency_below_which_heat_is_carried_cm-1": {"50%": 35, "90%": 65}, "percent_of_heat_by_frequency_cm-1": {"0 to 20": 12, "20 to 30": 23, "30 to 40": 24, "40 to 50": 21, "50 to 60": 9, "60 to 70": 4, "70 to 80": 2, "80 to 90": 1, "90 to 100": 1, "over 100": 4}, "percent_of_heat_by_branch": {"1": 29, "2": 32, "3": 26, "4": 3, "5": 2, "6": 1, "7 to 69": 7}, "modes_that_carry_the_most_heat": [{"branch": 3, "at": "q = (1/5, 0, 0)", "equivalent_wavevectors": 6, "frequency_cm-1": 35, "speed_km_per_s": 4.4, "lifetime_ps": 25, "percent_of_heat": 9.4}, {"branch": 1, "at": "q = (1/5, 0, 0)", "equivalent_wavevectors": 6, "frequency_cm-1": 20, "speed_km_per_s": 2.6, "lifetime_ps": 44, "percent_of_heat": 6.0}, {"branch": 2, "at": "q = (1/5, 0, 0)", "equivalent_wavevectors": 6, "frequency_cm-1": 21, "speed_km_per_s": 2.8, "lifetime_ps": 33, "percent_of_heat": 5.2}, {"branch": 3, "at": "q = (1/5, 0, 1/11)", "equivalent_wavevectors": 6, "frequency_cm-1": 44, "speed_km_per_s": 4.4, "lifetime_ps": 15, "percent_of_heat": 4.7}, {"branch": 3, "at": "q = (0, 1/5, 1/11)", "equivalent_wavevectors": 6, "frequency_cm-1": 43, "speed_km_per_s": 4.4, "lifetime_ps": 15, "percent_of_heat": 4.6}, {"branch": 2, "at": "q = (0, 1/5, 1/11)", "equivalent_wavevectors": 6, "frequency_cm-1": 25, "speed_km_per_s": 2.7, "lifetime_ps": 35, "percent_of_heat": 4.0}, {"branch": 3, "at": "q = (0, 0, 1/11)", "equivalent_wavevectors": 2, "frequency_cm-1": 24, "speed_km_per_s": 4.6, "lifetime_ps": 36, "percent_of_heat": 3.4}, {"branch": 1, "at": "q = (0, 1/5, 1/11)", "equivalent_wavevectors": 6, "frequency_cm-1": 23, "speed_km_per_s": 2.5, "lifetime_ps": 30, "percent_of_heat": 3.1}], "heat_capacity_weighted_anharmonic_linewidth_percent_of_frequency": 2.4, "cubic_forces_at_classical_thermal_displacements_percent_of_harmonic": 17, "four_phonon_percent_of_heat_carrying_phonons_scattering": 5, "tunnelling_percent_of_conductivity": 12}, "structure": {"cell": {"a": 10.392, "c": 5.843}, "sites": [["La", "3d", 0.1245, 0.3567, 0], ["La", "3d", 0.3563, 0.2307, 0.5061], ["Mn", "1a", 0, 0, 0.2395], ["Ge", "1b", "1/3", "2/3", 0.5827], ["Ge", "1c", "2/3", "1/3", 0.0909], ["S", "1b", "1/3", "2/3", 0.2103], ["S", "1c", "2/3", "1/3", 0.7178], ["S", "3d", 0.0864, 0.2436, 0.4753], ["S", "3d", 0.1089, 0.5883, 0.732], ["S", "3d", 0.2435, 0.1595, 0], ["S", "3d", 0.5216, 0.1084, 0.2381]], "relaxed_in": "r²SCAN", "starting_structure": "a guess, made by putting other elements into another crystal's structure, and relaxing or resizing it with learned potentials"}, "ground_state": {"method": "r²SCAN", "program": "dft", "energy_above_hull_meV_per_atom": 0, "magnetic_order": "antiferromagnetic"}, "notes_on_the_results": {"notes": ["The forces are those of the antiferromagnetic state that was calculated, at 0 K. Its spins then have less symmetry than the crystal, so the fit averages the force constants over their domains, and misses the harmonic forces by 0.4%. Heat that the spins carry is left out, and so is their scattering of phonons. That scattering would lower the lattice's part, above all where the spins are disordered. In our test at 300 K, MnF₂, MnO and MnTe, and NiO and Fe₂O₃ with a U, came out at 0.7 to 1.4 times their measured conductivities, but Cr₂O₃ at 3.4 times.", "The conductivity would be 4% higher without four-phonon scattering, and unchanged in the relaxation-time approximation.", "Our own correction for the longest sound waves, which phono3py's mesh samples poorly, gives 18% of the conductivity.", "The grains' walls are taken to scatter every phonon. The conductivity in grains includes 0.22 W/(m K) of tunnelling, which was calculated again with the walls' scattering added to the modes' widths. The values by axis within one grain include tunnelling.", "Tunnelling isn't calculated again for the mean values without four-phonon scattering and with one isotope of each element, but is held at 0.22 W/(m K).", "By the fitted force constants, the lowest optical mode at Γ is 54 cm⁻¹, moving the atoms mostly perpendicular to c, with 84% of its kinetic energy on La (43% on La1 and 42% on La2) and 15% on S; and the lowest mode of the waves that double the cell, at M, is 43 cm⁻¹, moving the atoms mostly perpendicular to c, with 69% of its kinetic energy on La (43% on La1 and 27% on La2) and 22% on S. A mode can be low because its atoms are heavy, so these shares needn't show which atom is held most loosely.", "A separate calculation of its harmonic spectrum, by frozen waves, found no imaginary mode at its own wavevectors.", "The remaining notes are on the crystal's structure and ground state.", "Without a U, the gap in r²SCAN of a compound with moments on an open d shell can be several times too narrow."]}, "run_times": {"this_property": ["Drawing of randomly displaced supercells: 4 s on 4 vCPUs (AMD EPYC).", "r²SCAN single point, 50 runs (spin-polarised): from 50 s (138 atoms, 2 k-points) to 4.3 min (230 atoms, 4 k-points) on 16 vCPUs (AMD EPYC), summing to 1.7 h.", "r²SCAN single point, 2 runs (230 atoms, 2×2×2 k-mesh, spin-polarised): 5.8 to 6.7 min each on 32 vCPUs (Intel Xeon).", "PBEsol+U single point, 2 runs (46 atoms, spin-polarised): 32 s (12 k-points) and 68 s (48 k-points) on 16 vCPUs (AMD EPYC).", "PBEsol+U relaxation (46 atoms, 12 k-points, spin-polarised, 6 steps): 53 s on 16 vCPUs (AMD EPYC).", "PBEsol+U single point with band energies, 3 runs (46 atoms, 48 k-points, spin-polarised): from 2.8 min (bands at 30 k-points) to 3.5 min (bands at 61 k-points) on 16 vCPUs (AMD EPYC), summing to 9.1 min.", "PBEsol+U DFPT permittivity and Born charges with their ground state (46 atoms, 3×3×3 k-mesh, further k-points of its own for the field's response, spin-polarised): 6.8 min on 16 vCPUs (AMD EPYC).", "phono3py and FourPhonon, phonon Boltzmann transport with three-phonon scattering and randomly sampled four-phonon processes, after a fit of force constants to given forces (23 atoms, 275 three-phonon q-points): 14 min on 16 vCPUs (Intel Xeon).", "Together these used 42 vCPU-hours."]}}